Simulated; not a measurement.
{"formula": "RaF2", "space_group": "Fm-3m", "property": "Seebeck coefficient against doping and temperature", "of": {"carriers": "electrons"}, "method": {"name": "Boltzmann equation at a constant relaxation time, on r²SCAN's bands with spin–orbit coupling", "program": "The DFT code and BoltzTraP2 26.3.1", "known_error": "In our only tests with gaps over 1 eV in r²SCAN, on three oxides and TiCoSb, whose gaps reach 2.2 eV, it fell short of all 14 measured coefficients, typically by a third."}, "notes": ["BoltzTraP2 interpolated the bands from 52 k-points that symmetry leaves distinct, and misses further points near the edges by about 1 meV.", "Each mass is that of one parabolic band with as many electrons and the same conductivity or Seebeck coefficient.", "While one sign of carrier conducts, the coefficient depends on how the relaxation time changes with energy, and not on its length. The second set of values has scattering in proportion to the density of states, which in doped crystals missed measurements by more, nearly always falling short, and sometimes had the wrong sign.", "The highest power factor is sought among the dopings of 10¹⁷ to 10²¹ per cm³ that give the coefficient the carriers' own sign, and leave the Fermi level within 0.5 eV of the gap.", "Doping only moves the Fermi level in the static crystal's bands, which is crude at 10²¹ per cm³. Phonon drag and polarons are left out, and whether the crystal can be so doped or so heated isn't calculated.", "The remaining notes are on the crystal's structure and ground state.", "Nearly all the compounds of Ra from which the hull is built are copies of like elements' compounds, so a missing competing phase is likelier than usual.", "The gap of a halide in r²SCAN is typically 25 to 35% too narrow, by our tests.", "With spin–orbit coupling a gap in r²SCAN is usually too narrow, so it needn't be nearer the real one than the gap without."], "caution": "Some of these results are doubtful; see the notes after them.", "structure": {"cell": {"a": 6.391}, "sites": [["Ra", "4a", 0, 0, 0], ["F", "8c", 0.25, 0.25, 0.25]], "relaxed_in": "r²SCAN", "starting_structure": "a measured one from the Crystallography Open Database"}, "values": {"net_doping_per_cm3": [1e+18, 1e+19, 1e+20, 1e+21], "seebeck_coefficient_microvolt_per_K": {"300 K": [-386, -197, -60, null], "600 K": [-476, -281, -111, null], "900 K": [-529, -332, -151, null]}, "seebeck_coefficient_with_scattering_by_density_of_states_microvolt_per_K": {"300 K": [-338, -156, -39, null], "600 K": [-428, -236, -78, null], "900 K": [-480, -285, -111, null]}, "conductivity_over_relaxation_time_1e18_per_ohm_m_s": {"300 K": [0.064, 0.64, 6.2, null], "600 K": [0.063, 0.63, 6.1, null], "900 K": [0.062, 0.62, 6.0, null]}, "fermi_level_above_the_conduction_band_bottom_eV": {"300 K": [-0.05, 0.02, 0.17, null], "600 K": [-0.16, -0.03, 0.16, null], "900 K": [-0.28, -0.1, 0.14, null]}, "conductivity_mass_in_electron_masses": {"300 K": [0.44, 0.44, 0.46, null], "600 K": [0.45, 0.45, 0.46, null], "900 K": [0.46, 0.46, 0.47, null]}, "seebeck_mass_in_electron_masses": {"300 K": [0.43, 0.43, 0.44, null], "600 K": [0.44, 0.44, 0.44, null], "900 K": [0.44, 0.44, 0.44, null]}, "highest_power_factor_over_relaxation_time_1e10_W_per_m_K2_s": {"300 K": 2.8, "600 K": 7.7, "900 K": 14}, "doping_at_that_power_factor_per_cm3": {"300 K": 3e+19, "600 K": 7e+19, "900 K": 1e+20}, "seebeck_coefficient_at_that_power_factor_microvolt_per_K": {"300 K": -129, "600 K": -132, "900 K": -135}, "gap_of_these_bands_eV": 6.42}, "ground_state": {"method": "r²SCAN", "program": "dft", "energy_above_hull_meV_per_atom": 0, "magnetic_order": "none"}, "notes_on_the_results": {"notes": ["The bands have a gap of 6.42 eV, against a gap of 6.61 eV without spin–orbit coupling.", "Within 0.3 eV of their bottom, the conduction bands have minima at Γ (one valley).", "A null Seebeck coefficient at one doping is where the Fermi level would lie over 0.5 eV beyond the gap, which wasn't calculated."]}, "run_times": {"this_property": ["r²SCAN+SOC single point with band energies, 3 runs (3 atoms, 5×5×5 k-mesh): from 8 s (bands at 10 k-points) to 26 s (bands at 49 k-points) on 4 vCPUs (Intel Xeon), summing to 51 s.", "BoltzTraP2, band interpolation and Boltzmann transport (3 atoms, 7 bands, 52 irreducible k-points): 8 s on 4 vCPUs (AMD EPYC).", "BoltzTraP2, band interpolation and search for valleys (3 atoms, 7 bands, 52 irreducible k-points): 3 s on 4 vCPUs (AMD EPYC).", "Together these used 4.1 vCPU-minutes."]}}